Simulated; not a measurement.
{"property": "hyperfine couplings of a paramagnetic defect, as ESR and ENDOR would see them", "host": "bixbyite In₂O₃", "formula": "In2O3", "defect": "a vacancy of In", "symbol": "v_In", "charge": 0, "spin_S": "1/2", "lies_on": "site 2 of In's 2 kinds (6 O at a mean 2.19 Å in the crystal)", "method": "Every coupling is calculated by DFT, and not measured, in the plane-wave PAW program VASP 6.6.1 (a patched build), with the tensors as in Szász, Hornos, Marsman and Gali (Phys. Rev. B 88, 075202). Each is under its method's name: the screened hybrid HSE06; DD-PBE0, an unscreened hybrid with a share of 1/ε∞ = 0.232 of exact exchange (with ε∞ from r²SCAN in our DFT code); the meta-GGA r²SCAN; or the GGA PBEsol. With less exact exchange a trapped carrier tends to spread further. The cell has 160 sites, on r²SCAN's lattice from our DFT code, with the Γ point alone, a cutoff of 400 eV and the PAW files In_d and O. The starting structure and the spin came from an earlier search over sites, shapes and spins, in r²SCAN and HSE06 in our DFT code. HSE06 relaxed it at that spin, aiming at forces under 0.05 eV/Å. Each method was then made self-consistent at that one structure and spin, from HSE06's orbitals. The contact term includes VASP's perturbative term for the core's polarisation at O, which VASP finds with a GGA's potential in every method. It leaves out the frozen core's polarisation at In. The calculation is scalar-relativistic, with no spin–orbit coupling, and so has no g shift and no orbital term. It has no vibrations either. Nuclear spins, moments and abundances are from EasySpin's table, after Stone (IAEA INDC(NDS)-0658 and 0650).", "lab_check": "For nuclei other than transition-metal guests' own, the method passed its check against 73 measured couplings of 45 centres: HSE06's median error in a coupling's size was 7%, with 65 within 30%. DD-PBE0's was 7%, r²SCAN's 10% and PBEsol's 19%. HSE06's median error in 16 measured quadrupole couplings' sizes was 8%, and 58 of 71 centres had the point group of their source's model. Signs weren't checked, and many of the measured values were read from abstracts or from others' tables. Another 8 measured centres have no finished calculation.", "known_error": "In tests in HSE06 on a few centres, the largest coupling of the atom with the most spin changed by up to 7% in a cell twice as large (5 centres, in SiC, AlN, Si₃N₄ and HfO₂), by up to 3% with a higher cutoff and finer grids (9 centres), and by under 1% when relaxed further (10). In the first two of those tests, weaker couplings changed by up to 11% and 6%. All of those were at the Γ point. For five more centres in smaller cells of InGaZnO₄, In₂O₃ and ZnO, three of them at a mean-value point, the higher cutoff and finer grids changed none by over 4%. In narrower gaps the spin reaches further, and the errors are larger: for Se⁺ in Si, in PBEsol, 512 sites on a mesh changed the nearest Si's coupling by about 20%, and a weaker one by over a factor of two. Each PAW file was tested on a few small radicals or free ions, against all-electron X2C in PySCF in the same functional, with the coupling's operator by our own code. Each isotope below has VASP's error in a for the worst test with s-like spin, and for the worst with pure p or d spin, whose a comes from polarisation alone, where there was such a test. Those errors are percentages of the all-electron HSE06 value, and a positive one lies on the side away from zero. With p or d spin, much of r²SCAN's and PBEsol's difference from HSE06 in a is this error in the core's treatment, so b and the atoms' spins compare the functionals more fairly. The field gradients weren't tested in that way. Quadrupole couplings of B, Zn, Ga, Ge and In may be somewhat off. Searching 61 defects again, with three times the random moves, found a lower state at 7 of their 183 stable charges (4%).", "definitions": "Couplings are for H = S·A·I, with the state's whole spin S, and include the sign of the isotope's magnetic moment. The isotropic part a is the contact term. The axial part b is half of the dipolar principal value of largest size, so an axial tensor has a + 2b along its axis and a − b across it. At g = 2, 28.0 MHz splits a line by 1 mT. Vzz is the electric field gradient's principal value of largest size, and η is |Vxx − Vyy|/|Vzz|. In the methods other than HSE06, b and Vzz are from the principal values whose axes lie nearest to HSE06's. An atom's spin is the net spin, in electrons, of all the space that is nearer to it than to any other atom, so a vacancy's is shared among its neighbours. The parts by angular momentum are those within its PAW sphere, which misses much of a diffuse orbital and can take in some of a neighbour's. Places are in Å from the defect's middle. They and the axes are in the Cartesian frame of the primitive cell below. A small v is a vacancy.", "structure_in_HSE06": {"in_words": "A 6-fold site of In is empty. Of the host's other atoms, these have drawn together: O–O from 2.96 to 1.31 Å. Of the host's other atoms, these have drawn apart: In–O from 2.23 to 3.16 Å and O–In from 2.23 to 3.16 Å.", "atoms_as_element_x_y_z_spin": ["O 1.78 0.44 -0.48 0.48", "O 1.78 -0.44 0.48 0.48", "O -1.22 1.55 -1.32 0.01", "O -1.22 -1.55 1.32 0.01", "O -0.91 1.48 1.76 0.00", "O -0.91 -1.48 -1.76 0.00"]}, "spin_on_all_atoms_by_element": {"HSE06": {"In": -0.01, "O": 1.0}, "DD-PBE0": {"In": 0.0, "O": 1.0}, "r²SCAN": {"In": -0.01, "O": 1.01}, "PBEsol": {"In": 0.0, "O": 1.0}}, "isotopes": {"¹⁷O": {"I": "5/2", "γ/2π_MHz/T": -5.774, "Q_barn": -0.0256, "natural_abundance_percent": 0.038, "tests_on_radicals": {"with s-like spin": {"all_electron_a_in_HSE06_MHz": -275, "VASP's_error_percent": {"HSE06": 3, "r²SCAN": 15, "PBEsol": 6}}, "with pure p spin": {"all_electron_a_in_HSE06_MHz": -58.8, "VASP's_error_percent": {"HSE06": 5, "r²SCAN": 69, "PBEsol": 19}}, "VASP's_error_in_b_in_HSE06_percent": 2}}, "¹¹⁵In": {"I": "9/2", "γ/2π_MHz/T": 9.386, "Q_barn": 0.77, "natural_abundance_percent": 95.71, "tests_on_radicals": {"with s-like spin": {"all_electron_a_in_HSE06_MHz": 3007, "VASP's_error_percent": {"HSE06": -3, "r²SCAN": 0, "PBEsol": 1}}, "with pure p spin": {"all_electron_a_in_HSE06_MHz": -489, "VASP's_error_percent": {"HSE06": -3, "r²SCAN": 2, "PBEsol": -2}}, "VASP's_error_in_b_in_HSE06_percent": 0}}}, "about_the_shells": "No symmetry was imposed on the runs. The approximate point group has those of the crystal's operations that keep the nearby atoms within 0.07 Å (0.2 Å in a flexible network, if its bonds match), and the main spins and their couplings within 15%, in HSE06 or on a mesh if one was run. Spins and tensors are averaged over it, since the supercell and its k-point often have less symmetry than the defect. Where they split like nuclei by more than that, the group found is too low. A shell is the nuclei of one element that lie about as far from the defect's middle and whose principal values match within about 5% of the largest, by symmetry or by chance. Its values are their mean, and its place, neighbours and axis are those of one of them. Only the defect's own atoms, those with the most spin and the most strongly coupled are given, and none that lies nearly as close to the defect's image in the next cell. The values are for one frozen structure, whose spin can be gathered on fewer atoms than ESR finds. A real centre that hops or tunnels between like distortions shows their average, and one on another of the host's sites may differ.", "approximate_point_group": "C2", "shells": [{"nucleus": "¹⁷O", "count": 2, "role": "the one with the most spin in HSE06", "place_Å": "1.78 -0.44 0.48", "neighbours": "1 O at 1.31 Å and 1 In at 2.47 Å", "spin_on_each_atom": {"HSE06": 0.48, "DD-PBE0": 0.479, "r²SCAN": 0.467, "PBEsol": 0.447}, "spin_in_its_sphere_in_HSE06": {"s": 0.009, "p": 0.399}, "isotropic_a_MHz": {"HSE06": -48.8, "DD-PBE0": -46.5, "r²SCAN": -70.5, "PBEsol": -24.1}, "core's_part_of_a_in_HSE06_MHz": 70.1, "axial_b_MHz": {"HSE06": -84.0, "DD-PBE0": -83.8, "r²SCAN": -81.6, "PBEsol": -75.1}, "principal_values_in_HSE06_MHz": [-217, 37.8, 32.5], "axis_of_b_in_HSE06": "1.00 0.01 -0.01", "quadrupole_coupling_eQVzz/h_MHz": {"HSE06": -14.0, "DD-PBE0": -14.0, "r²SCAN": -14.1, "PBEsol": -13.5}, "η_in_HSE06": 0.96}, {"nucleus": "¹¹⁵In", "count": 2, "place_Å": "2.95 0.07 2.59", "from_the_nearest_atom_with_the_most_spin_Å": 2.47, "neighbours": "6 O at 2.13 to 2.47 Å", "spin_on_each_atom": {"HSE06": -0.001, "DD-PBE0": -0.001, "r²SCAN": -0.002, "PBEsol": -0.001}, "spin_in_its_sphere_in_HSE06": {"s": -0.001, "p": -0.001, "d": 0.001}, "isotropic_a_MHz": {"HSE06": -31.4, "DD-PBE0": -30.9, "r²SCAN": -37.7, "PBEsol": -36.8}, "axial_b_MHz": {"HSE06": 0.61, "DD-PBE0": 0.63, "r²SCAN": 0.49, "PBEsol": 0.71}, "principal_values_in_HSE06_MHz": [-32.3, -31.8, -30.2], "axis_of_b_in_HSE06": "0.22 -0.12 0.97", "quadrupole_coupling_eQVzz/h_MHz": {"HSE06": 217, "DD-PBE0": 216, "r²SCAN": 202, "PBEsol": 200}, "η_in_HSE06": 0.37}, {"nucleus": "¹¹⁵In", "count": 2, "place_Å": "2.98 2.63 -0.24", "from_the_nearest_atom_with_the_most_spin_Å": 2.51, "neighbours": "5 O at 2.09 to 2.19 Å", "spin_on_each_atom": {"HSE06": -0.001, "DD-PBE0": -0.001, "r²SCAN": -0.001, "PBEsol": -0.001}, "spin_in_its_sphere_in_HSE06": {"s": -0.001, "p": -0.001, "d": 0.001}, "isotropic_a_MHz": {"HSE06": -29.0, "DD-PBE0": -28.5, "r²SCAN": -31.8, "PBEsol": -27.7}, "axial_b_MHz": {"HSE06": 0.59, "DD-PBE0": 0.61, "r²SCAN": 0.42, "PBEsol": 0.68}, "principal_values_in_HSE06_MHz": [-30.1, -29.0, -27.8], "quadrupole_coupling_eQVzz/h_MHz": {"HSE06": 294, "DD-PBE0": 293, "r²SCAN": 278, "PBEsol": 276}, "η_in_HSE06": 0.21}, {"nucleus": "¹⁷O", "count": 2, "place_Å": "4.20 1.34 -1.54", "from_the_nearest_atom_with_the_most_spin_Å": 2.78, "neighbours": "4 In at 2.16 to 2.23 Å", "spin_on_each_atom": {"HSE06": 0.017, "DD-PBE0": 0.017, "r²SCAN": 0.021, "PBEsol": 0.025}, "spin_in_its_sphere_in_HSE06": {"s": 0.001, "p": 0.015}, "isotropic_a_MHz": {"HSE06": -4.71, "DD-PBE0": -4.67, "r²SCAN": -5.94, "PBEsol": -4.54}, "core's_part_of_a_in_HSE06_MHz": 2.45, "axial_b_MHz": {"HSE06": -3.2, "DD-PBE0": -3.23, "r²SCAN": -3.89, "PBEsol": -4.23}, "principal_values_in_HSE06_MHz": [-11.1, -1.62, -1.41], "axis_of_b_in_HSE06": "0.91 0.27 -0.32", "quadrupole_coupling_eQVzz/h_MHz": {"HSE06": -1.14, "DD-PBE0": -1.14, "r²SCAN": -1.16, "PBEsol": -1.16}, "η_in_HSE06": 0.53}, {"nucleus": "¹¹⁵In", "count": 2, "place_Å": "0.25 2.24 -2.58", "from_the_nearest_atom_with_the_most_spin_Å": 3.16, "neighbours": "5 O at 2.05 to 2.21 Å", "spin_on_each_atom": {"HSE06": 0.0, "DD-PBE0": 0.0, "r²SCAN": 0.0, "PBEsol": 0.0}, "isotropic_a_MHz": {"HSE06": -7.19, "DD-PBE0": -7.11, "r²SCAN": -8.71, "PBEsol": -8.1}, "axial_b_MHz": {"HSE06": 0.36, "DD-PBE0": 0.36, "r²SCAN": 0.32, "PBEsol": 0.31}, "principal_values_in_HSE06_MHz": [-7.63, -7.46, -6.48], "axis_of_b_in_HSE06": "0.76 -0.49 0.43", "quadrupole_coupling_eQVzz/h_MHz": {"HSE06": -138, "DD-PBE0": -138, "r²SCAN": -129, "PBEsol": -128}, "η_in_HSE06": 0.93}, {"nucleus": "¹¹⁵In", "count": 2, "place_Å": "5.42 -2.88 2.53", "from_the_nearest_atom_with_the_most_spin_Å": 4.83, "neighbours": "6 O at 2.11 to 2.22 Å", "spin_on_each_atom": {"HSE06": 0.0, "DD-PBE0": 0.001, "r²SCAN": 0.001, "PBEsol": 0.001}, "isotropic_a_MHz": {"HSE06": -3.07, "DD-PBE0": -2.75, "r²SCAN": -4.02, "PBEsol": -1.48}, "axial_b_MHz": {"HSE06": 0.65, "DD-PBE0": 0.67, "r²SCAN": 0.8, "PBEsol": 0.99}, "principal_values_in_HSE06_MHz": [-3.79, -3.65, -1.77], "axis_of_b_in_HSE06": "-0.48 0.74 -0.48", "quadrupole_coupling_eQVzz/h_MHz": {"HSE06": -116, "DD-PBE0": -116, "r²SCAN": -111, "PBEsol": -111}, "η_in_HSE06": 0.57}, {"nucleus": "¹¹⁵In", "count": 2, "place_Å": "-2.11 2.47 0.34", "from_the_nearest_atom_with_the_most_spin_Å": 4.47, "neighbours": "6 O at 2.10 to 2.31 Å", "spin_on_each_atom": {"HSE06": 0.0, "DD-PBE0": 0.0, "r²SCAN": 0.0, "PBEsol": 0.0}, "isotropic_a_MHz": {"HSE06": -2.26, "DD-PBE0": -2.26, "r²SCAN": -4.09, "PBEsol": -5.12}, "axial_b_MHz": {"HSE06": 0.14, "DD-PBE0": 0.14, "r²SCAN": 0.13, "PBEsol": 0.13}, "principal_values_in_HSE06_MHz": [-2.49, -2.32, -1.98], "axis_of_b_in_HSE06": "0.80 -0.58 -0.14", "quadrupole_coupling_eQVzz/h_MHz": {"HSE06": 183, "DD-PBE0": 183, "r²SCAN": 174, "PBEsol": 176}, "η_in_HSE06": 0.61}, {"nucleus": "¹¹⁵In", "count": 2, "place_Å": "-2.15 -0.02 2.48", "from_the_nearest_atom_with_the_most_spin_Å": 4.43, "neighbours": "6 O at 2.07 to 2.28 Å", "spin_on_each_atom": {"HSE06": 0.0, "DD-PBE0": 0.0, "r²SCAN": 0.0, "PBEsol": 0.0}, "isotropic_a_MHz": {"HSE06": -2.07, "DD-PBE0": -2.08, "r²SCAN": -3.79, "PBEsol": -4.39}, "axial_b_MHz": {"HSE06": 0.15, "DD-PBE0": 0.15, "r²SCAN": 0.15, "PBEsol": 0.14}, "principal_values_in_HSE06_MHz": [-2.28, -2.18, -1.76], "axis_of_b_in_HSE06": "0.85 0.02 -0.52", "quadrupole_coupling_eQVzz/h_MHz": {"HSE06": 172, "DD-PBE0": 172, "r²SCAN": 163, "PBEsol": 165}, "η_in_HSE06": 0.69}], "agreement_between_methods": {"about": "Each is against HSE06. The overlap is 1 − Σ|s − s′|/Σ(|s| + |s′|) over all atoms, and is 1 where their spins are the same. The counts and the mean are over the shells above that have a principal value of 5 MHz or more in HSE06, and the mean is of the changes' sizes, in the principal value whose axis lies nearest to that of HSE06's largest. DD-PBE0 has nearly HSE06's share of exact exchange in this host, so their agreement is little test.", "DD-PBE0": {"overlap_of_the_atoms'_spins": 1.0, "shells_with_the_same_sign_of_a": "5 of 5", "same_strongest_shell": true, "mean_change_in_the_largest_principal_value_percent": 1}, "r²SCAN": {"overlap_of_the_atoms'_spins": 0.97, "shells_with_the_same_sign_of_a": "5 of 5", "same_strongest_shell": true, "mean_change_in_the_largest_principal_value_percent": 16}, "PBEsol": {"overlap_of_the_atoms'_spins": 0.94, "shells_with_the_same_sign_of_a": "5 of 5", "same_strongest_shell": true, "mean_change_in_the_largest_principal_value_percent": 14}}, "host_crystal": {"space_group": "Ia-3", "primitive_cell_Å": ["5.0785 5.0785 5.0785", "5.0785 -5.0785 -5.0785", "-5.0785 5.0785 -5.0785"], "supercell_matrix": [[-1, 1, 0], [-1, -1, -2], [-1, -2, -1]], "nearest_image_Å": 14.4}, "run_times": ["a rough start in PBEsol or PBEsol+U, an HSE06 relaxation, and the couplings in HSE06 and then in the three other methods, in VASP (159 atoms): 8,221 s on 32 vCPUs (AMD EPYC)."]}